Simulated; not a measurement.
{"formula": "KNaCuSi4O10", "space_group": "P-1", "property": "relaxed structure and formation energy", "method": {"name": "r²SCAN", "program": "dft", "known_error": "On oxides and halides in our tests, it missed measured formation enthalpies by 0.07 eV per atom and volumes by 1% on average. Its competing phases and elements may have used any of our builds. Put on one zero, their energies agreed within 0.13 meV per atom in nine of ten, but about one magnetic run in fifty ended in another state."}, "notes": ["A learned potential took the relaxation's first steps, and DFT finished it. No distortion of lower symmetry was looked for, except any that an order of spins or orbitals brings, so the crystal may be unstable against one.", "The hull is built from a list of measured and predicted phases of these elements, in the same method. Most of those were relaxed by a learned potential and then loosely by DFT, which in a few left the potential's cell as it was.", "In our tests the cohesive energies of 22 transition metals missed by 0.4 eV per atom on average, and a compound carries its elements' errors in proportion.", "A label such as Si1 counts that element's sites, in the structure's order.", "Our list of phases has no other structure of this formula, so none was compared.", "r²SCAN can choose the wrong magnetic order, or give one to a crystal that really has none."], "caution": "Some of these results are doubtful; see the notes after them.", "values": {"formation_energy_eV_per_atom": -2.613, "energy_above_hull_meV_per_atom": 1, "cohesive_energy_eV_per_atom": 5.72, "band_gap_eV": 2.07, "gap_is_direct": false, "least_direct_gap_eV": 2.3, "density_g_per_cm3": 2.9, "volume_Å3_per_atom": 13.41, "magnetic_order": "ferromagnetic", "kind_of_order_is_decided_in_this_method": false, "net_moment_μB_per_formula_unit": 1.0, "dimensions_of_bonding": 3, "is_polar": false, "nearest_neighbours_Å": {"Si–O": 1.58, "Cu–O": 1.95, "Na–O": 2.41, "K–O": 2.66}, "neighbours": {"K": "10 O at 2.66 to 3.45 Å and 4 Si at 3.39 to 3.53 Å [1 more O at 3.80 Å]", "Na": "7 O at 2.41 to 2.95 Å", "Cu": "5 O (4 at 1.95 to 1.98 and 1 at 2.67 Å) [CuO₄ square, angles 85 to 96°]", "Si1, Si2, Si3 and Si4": "4 O at 1.58 to 1.64 Å [SiO₄ tetrahedron, angles 103 to 115°]", "O1": "1 Si at 1.58 Å, 1 Cu at 1.98 Å (Si–O–Cu 129°) and 2 Na at 2.41 and 2.49 Å", "O2": "2 Si at 1.63 Å (131° apart) and 2 K at 2.66 and 3.05 Å", "O3": "2 Si at 1.64 Å (133° apart), 1 K at 2.83 Å and 1 Na at 2.95 Å", "O4 and O8": "1 Si at 1.58 to 1.59 Å, 1 Cu at 1.95 to 1.96 Å (Si–O–Cu 118 to 126°), 1 Na at 2.45 to 2.52 Å and 1 K at 2.78 to 3.08 Å", "O5 and O9": "2 Si at 1.62 to 1.63 Å (140 to 161° apart) and 1 K at 2.97 to 3.12 Å", "O6": "2 Si at 1.64 Å (132° apart), 1 Na at 2.80 Å and 1 K at 3.45 Å", "O7": "2 Si at 1.63 and 1.64 Å (157° apart) and 2 K at 2.72 and 3.21 Å", "O10": "1 Si at 1.58 Å, 2 Cu at 1.97 and 2.67 Å and 1 Na at 2.47 Å"}, "shortest_distances_of_other_pairs_Å": {"Si–Si": 2.97, "Cu–Si": 3.04, "Na–Si": 3.18, "Na–Cu": 3.44, "Na–Na": 3.47, "Cu–Cu": 3.48}, "lowest_mixture_of_other_formulas": [{"formula": "K2CuSi4O10", "space_group": "P2_1/m", "share_of_atoms": 0.5, "formation_energy_eV_per_atom": -2.626, "structure_is_from": "the Materials Project"}, {"formula": "Na2Si2O5", "space_group": "P2_1/c", "share_of_atoms": 0.265, "formation_energy_eV_per_atom": -2.728, "structure_is_from": "the Materials Project"}, {"formula": "SiO2", "space_group": "P3_221", "share_of_atoms": 0.176, "formation_energy_eV_per_atom": -3.021, "structure_is_from": "the Materials Project"}, {"formula": "CuO", "space_group": "C2/c", "share_of_atoms": 0.059, "formation_energy_eV_per_atom": -0.771, "structure_is_from": "the Materials Project"}], "energy_above_that_mixture_meV_per_atom": 1}, "measured": ["Measured at an unlisted temperature: a = 6.970 Å, b = 8.010 Å, c = 9.800 Å, α = 105.60°, β = 99.50° and γ = 114.10° (American Mineralogist 60, 471, 1975; COD 9000453). The relaxed volume is 0.2% smaller. In the measured cell, the relaxed fractional coordinates put every atom within 0.11 Å of its measured place.", "Measured: density 2.85 g/cm³ (litidionite, calculated from X-ray cell).", "Measured: density 2.75 g/cm³ (litidionite, triclinic).", "Measured: volume 13.42 Å³/atom (diffraction).", "Measured: volume 13.44 Å³/atom (diffraction)."], "structure": {"cell": {"a": 6.975, "b": 7.976, "c": 9.788, "alpha": 105.4, "beta": 99.36, "gamma": 114.07}, "sites": [["K", "2i", 0.1744, 0.2942, 0.4976], ["Na", "2i", 0.1653, 0.6255, 0.9084], ["Cu", "2i", 0.3307, 0.3665, 0.0866], ["Si", "2i", 0.0636, 0.8533, 0.223], ["Si", "2i", 0.3083, 0.6721, 0.357], ["Si", "2i", 0.3449, 0.1127, 0.7778], ["Si", "2i", 0.461, 0.7834, 0.7099], ["O", "2i", 0.055, 0.3044, 0.942], ["O", "2i", 0.0921, 0.066, 0.7057], ["O", "2i", 0.13, 0.7552, 0.3383], ["O", "2i", 0.2096, 0.453, 0.2428], ["O", "2i", 0.2819, 0.0526, 0.2433], ["O", "2i", 0.3253, 0.898, 0.7708], ["O", "2i", 0.3624, 0.6814, 0.528], ["O", "2i", 0.4216, 0.6079, 0.768], ["O", "2i", 0.462, 0.1688, 0.6533], ["O", "2i", 0.4646, 0.2828, 0.9374]], "relaxed_in": "r²SCAN", "before_relaxation": {"source": "a measured one from the Crystallography Open Database", "space_group": "P-1", "cell": {"a": 6.97, "b": 8.01, "c": 9.8, "alpha": 105.6, "beta": 99.5, "gamma": 114.1}, "sites": [["K", "2i", 0.1652, 0.2967, 0.4962], ["Na", "2i", 0.1633, 0.6295, 0.909], ["Cu", "2i", 0.3376, 0.3713, 0.0878], ["Si", "2i", 0.0664, 0.8545, 0.2222], ["Si", "2i", 0.3119, 0.6742, 0.3593], ["Si", "2i", 0.3443, 0.1175, 0.7744], ["Si", "2i", 0.4582, 0.7877, 0.711], ["O", "2i", 0.0541, 0.2983, 0.9439], ["O", "2i", 0.0898, 0.0686, 0.7057], ["O", "2i", 0.1323, 0.7535, 0.3331], ["O", "2i", 0.2197, 0.4568, 0.2479], ["O", "2i", 0.2845, 0.0529, 0.2438], ["O", "2i", 0.3286, 0.9072, 0.7716], ["O", "2i", 0.3549, 0.6851, 0.5302], ["O", "2i", 0.4166, 0.6161, 0.7716], ["O", "2i", 0.4548, 0.168, 0.6465], ["O", "2i", 0.4677, 0.2928, 0.9318]]}}, "notes_on_the_results": {"notes": ["Another state ties with parallel spins, which are shown by convention.", "The lowest orders that were compared lie within 1 meV per magnetic atom of each other, so in this method the crystal would order only below about 10 K, if at all, unless other pairs of spins couple more strongly.", "Through its 7 O, Na shares edges with 1 Na, 3 Cu and 3 Si, and corners with 3 Si. Through its 5 O, Cu shares edges with 3 Na and 1 Cu, and corners with 5 Si. Through its 4 O, Si1 shares an edge with 1 Na, and corners with 1 Na, 1 Cu and 3 Si (Si–O–Si 131 to 161°). Through their 4 O, Si2 and Si4 each share an edge with 1 Na, and corners with 1 Cu and 3 Si (Si–O–Si 132 to 161°). Through its 4 O, Si3 shares corners with 2 Na, 2 Cu and 3 Si (Si–O–Si 131 to 140°). That count leaves out K.", "The formation energy is relative to bcc K, bcc Na, fcc Cu, diamond Si and O₂ molecules.", "The relaxed crystal is itself among the listed phases, one from the Materials Project, and the Materials Project or the COD lists a sample in its space group.", "The magnetic order is undecided, since the lowest states are too close to rank with confidence.", "The gap depends on the order: in r²SCAN and on the same k-points, another state, with opposed spins and no net moment, has a gap that is 0.09 eV wider.", "The band gap runs from the top of the valence bands at the zone-boundary point k = (0, 0.5, 0) in the majority spin to the bottom of the conduction bands at a point near k = (−0.49, 0.15, 0.63) in the other. The least direct gap within one spin lies at a point near k = (−0.48, 0.09, 0.63). Here k is in the reciprocal axes of the conventional cell.", "Without a U, the gap in r²SCAN of a compound with moments on an open d shell can be several times too narrow."]}, "run_times": {"relaxation_and_ground_state": ["The learned potential PET-MAD, first guess at the structure, which DFT may not use (34 atoms): 19 s on 4 vCPUs (AMD EPYC).", "r²SCAN single point, 27 runs (spin-polarised): from 9 s (34 atoms, 18 k-points, light settings) to 82 s (68 atoms, 48 k-points) on 16 vCPUs (AMD EPYC), summing to 9.9 min.", "r²SCAN single point (34 atoms, 18 k-points, light settings): 17 s on 4 vCPUs (AMD EPYC).", "r²SCAN relaxation (34 atoms, 24 k-points, spin-polarised, 7 steps): 27 s on 16 vCPUs (AMD EPYC).", "r²SCAN single point with band energies, 2 runs (34 atoms, 96 k-points, spin-polarised): 65 s (bands at 46 k-points) and 81 s (bands at 106 k-points) on 16 vCPUs (AMD EPYC).", "Together these used 3.4 vCPU-hours."]}}